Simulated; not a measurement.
{"formula": "Sc2RhGa", "space_group": "P4/mmm", "property": "electric field gradients and quadrupole couplings", "method": {"name": "r²SCAN", "program": "dft", "known_error": "In our tests on 74 crystals, 83 quadrupole couplings of various elements lay typically 10% from the measured ones, and within 25% four times in five, though small ones can be far off."}, "notes": ["The gradients are for atoms at rest. Vzz is the tensor's principal value of largest size. A coupling is the size of eQVzz/h, for the isotope's tabulated quadrupole moment Q (Stone, IAEA, INDC(NDS)-0833, 2021)."], "caution": "Some of these results are doubtful; see the notes after them.", "values": {"sites": {"Sc": {"Vzz_1e21_V_per_m2": -0.16, "asymmetry": 0.0, "isotope": "45Sc", "quadrupole_coupling_size_MHz": 0.833, "highest_NQR_line_MHz": 0.179}, "Rh": {"Vzz_1e21_V_per_m2": -2.03, "asymmetry": 0.0}, "Ga": {"Vzz_1e21_V_per_m2": -0.14, "asymmetry": 0.0, "Vzz_axis": "along c", "isotope": "69Ga", "quadrupole_coupling_size_MHz": 0.57, "highest_NQR_line_MHz": 0.285}}}, "structure": {"cell": {"a": 3.277, "c": 6.579}, "sites": [["Sc", "2g", 0, 0, 0.238], ["Rh", "1c", 0.5, 0.5, 0], ["Ga", "1d", 0.5, 0.5, 0.5]], "relaxed_in": "r²SCAN", "starting_structure": "a calculated one, made by putting other elements into a structure from the Materials Project or the Crystallography Open Database and relaxing it with the learned potential PET-OMat"}, "ground_state": {"method": "r²SCAN", "program": "dft", "energy_above_hull_meV_per_atom": 24, "magnetic_order": "none"}, "notes_on_the_results": {"notes": ["By Löwdin's projections, Ga's p orbital along the axis of Vzz holds 0.95 electrons, and the two across it 0.84 each on average. These counts move charge from anions to cations, so they compare only between sites with like neighbours, and to about 0.03 electron. In our tests an imbalance of under 0.2 electron followed the gradient poorly.", "At Sc and Rh, a coarser mesh of k-points may change the gradient by up to a quarter, or by 0.04 × 10²¹ V/m² where it is small."]}, "run_times": {"this_property": ["r²SCAN single point with electric field gradients (4 atoms, 13,824 k-points): 14 s on 16 vCPUs (AMD EPYC).", "r²SCAN single point with electric field gradients (4 atoms, 5,600 k-points): 22 s on 4 vCPUs (AMD EPYC).", "r²SCAN single point (4 atoms, 2,744 k-points): 17 s on 4 vCPUs (AMD EPYC).", "Together these used 6.3 vCPU-minutes."]}}